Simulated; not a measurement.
{"formula": "Ag6MgBr8", "space_group": "Fm-3m", "property": "band gap", "method": {"name": "HSE06, without phonons or spin–orbit coupling, but for the values that name the coupling", "program": "dft", "known_error": "In our tests on 80 compounds of Cu or Ag, HSE06 missed the measured gap by 0.35 eV on average, and was usually too narrow."}, "structure": {"cell": {"a": 11.424}, "sites": [["Ag", "24d", 0, 0.25, 0.25], ["Mg", "4a", 0, 0, 0], ["Br", "8c", 0.25, 0.25, 0.25], ["Br", "24e", 0.2369, 0, 0]], "relaxed_in": "r²SCAN+rVV10", "starting_structure": "a calculated one, made by putting other elements into a structure from the Materials Project or the Crystallography Open Database and relaxing it with the learned potential PET-OMat"}, "values": {"band_gap_eV": 2.19, "gap_type": "direct", "valence_top_at": "Γ", "conduction_bottom_at": "Γ", "least_direct_gap_eV": 2.19, "band_gap_with_spin_orbit_eV": 2.14}, "ground_state": {"method": "r²SCAN+rVV10", "program": "dft", "energy_above_hull_meV_per_atom": 11, "band_gap_eV": 1.41, "magnetic_order": "none"}, "notes_on_the_results": {"notes": ["The gap with spin–orbit coupling is HSE06's, less the 0.05 eV that the coupling takes from the gap in r²SCAN on this structure."]}, "run_times": {"this_property": ["HSE06 single point (15 atoms, 4×4×4 k-mesh): 30 s on 16 vCPUs (Intel Xeon).", "r²SCAN single point, 2 runs (15 atoms): 8 s (5×5×5 k-mesh) and 9 s (3×3×3 k-mesh) on 4 vCPUs.", "r²SCAN single point with band energies, 2 runs (15 atoms, 3×3×3 k-mesh): 5 s (bands at 2 k-points) and 19 s (bands at 22 k-points) on 4 vCPUs (Intel Xeon).", "r²SCAN+SOC single point with band energies (15 atoms, 3×3×3 k-mesh, with a search for the band edges over many further k-points): 11 s on 16 vCPUs (Intel Xeon).", "Together these used 14 vCPU-minutes.", "Of these, the runs added for a study of the band edges with spin–orbit coupling (methods run: r²SCAN, r²SCAN+SOC) used 5.7 vCPU-minutes.", "A calculation may also rest on runs that weren't added for it."]}}